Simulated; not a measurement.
{"property": "hyperfine couplings of a paramagnetic defect, as ESR and ENDOR would see them", "host": "4H-SiC", "formula": "SiC", "defect": "Mg on a site of Si next to P on a site of C", "symbol": "Mg_Si–P_C", "charge": 0, "spin_S": "1/2", "lies_on": "the quasi-cubic site of C and the quasi-cubic site of Si", "method": "Every coupling is calculated by DFT, and not measured, in the plane-wave PAW program VASP 6.6.1 (a patched build), with the tensors as in Szász, Hornos, Marsman and Gali (Phys. Rev. B 88, 075202). Each is under its method's name: the screened hybrid HSE06; DD-PBE0, an unscreened hybrid with a share of 1/ε∞ = 0.151 of exact exchange (with ε∞ from r²SCAN in our DFT code); the meta-GGA r²SCAN; or the GGA PBEsol. With less exact exchange a trapped carrier tends to spread further. The cell has 160 sites, on r²SCAN's lattice from our DFT code, with the Γ point alone, a cutoff of 405 eV and the PAW files C, Mg_pv, P_GW and Si_GW. The starting structure and the spin came from an earlier search over sites, shapes and spins, in r²SCAN and HSE06 in our DFT code. HSE06 relaxed it at that spin, aiming at forces under 0.05 eV/Å. Each method was then made self-consistent at that one structure and spin, from HSE06's orbitals. To show the one k-point's error, which is probably smaller in the hybrids, PBEsol was also run on a 2×2×2 Monkhorst–Pack mesh. The contact term includes VASP's perturbative term for the core's polarisation at C, which VASP finds with a GGA's potential in every method. It leaves out the frozen core's polarisation at Mg, P and Si. The calculation is scalar-relativistic, with no spin–orbit coupling, and so has no g shift and no orbital term. It has no vibrations either. Nuclear spins, moments and abundances are from EasySpin's table, after Stone (IAEA INDC(NDS)-0658 and 0650).", "lab_check": "For nuclei other than transition-metal guests' own, the method passed its check against 73 measured couplings of 45 centres: HSE06's median error in a coupling's size was 7%, with 65 within 30%. DD-PBE0's was 7%, r²SCAN's 10% and PBEsol's 19%. HSE06's median error in 16 measured quadrupole couplings' sizes was 8%, and 58 of 71 centres had the point group of their source's model. Signs weren't checked, and many of the measured values were read from abstracts or from others' tables. Another 8 measured centres have no finished calculation.", "known_error": "In tests in HSE06 on a few centres, the largest coupling of the atom with the most spin changed by up to 7% in a cell twice as large (5 centres, in SiC, AlN, Si₃N₄ and HfO₂), by up to 3% with a higher cutoff and finer grids (9 centres), and by under 1% when relaxed further (10). In the first two of those tests, weaker couplings changed by up to 11% and 6%. All of those were at the Γ point. For five more centres in smaller cells of InGaZnO₄, In₂O₃ and ZnO, three of them at a mean-value point, the higher cutoff and finer grids changed none by over 4%. In narrower gaps the spin reaches further, and the errors are larger: for Se⁺ in Si, in PBEsol, 512 sites on a mesh changed the nearest Si's coupling by about 20%, and a weaker one by over a factor of two. Each PAW file was tested on a few small radicals or free ions, against all-electron X2C in PySCF in the same functional, with the coupling's operator by our own code. Each isotope below has VASP's error in a for the worst test with s-like spin, and for the worst with pure p or d spin, whose a comes from polarisation alone, where there was such a test. Those errors are percentages of the all-electron HSE06 value, and a positive one lies on the side away from zero. With p or d spin, much of r²SCAN's and PBEsol's difference from HSE06 in a is this error in the core's treatment, so b and the atoms' spins compare the functionals more fairly. The field gradients weren't tested in that way. Quadrupole couplings of B, Zn, Ga, Ge and In may be somewhat off. Searching 61 defects again, with three times the random moves, found a lower state at 7 of their 183 stable charges (4%).", "definitions": "Couplings are for H = S·A·I, with the state's whole spin S, and include the sign of the isotope's magnetic moment. The isotropic part a is the contact term. The axial part b is half of the dipolar principal value of largest size, so an axial tensor has a + 2b along its axis and a − b across it. At g = 2, 28.0 MHz splits a line by 1 mT. Vzz is the electric field gradient's principal value of largest size, and η is |Vxx − Vyy|/|Vzz|. In the methods other than HSE06, b and Vzz are from the principal values whose axes lie nearest to HSE06's. An atom's spin is the net spin, in electrons, of all the space that is nearer to it than to any other atom, so a vacancy's is shared among its neighbours. The parts by angular momentum are those within its PAW sphere, which misses much of a diffuse orbital and can take in some of a neighbour's. Places are in Å from the defect's middle. They and the axes are in the Cartesian frame of the primitive cell below. A small v is a vacancy.", "structure_in_HSE06": {"in_words": "One Mg lies 0.57 Å from a 4-fold site of Si, with 4 C at 2.03 to 2.53 Å and 1 P at 2.34 Å. One P lies on a 4-fold site of C, with 3 Si at 2.13 to 2.15 Å and 1 Mg at 2.34 Å. Those two atoms are 2.34 Å apart.", "atoms_as_element_x_y_z_spin": ["Mg 0.00 0.04 -1.17 0.05", "P 0.00 -0.04 1.17 0.04", "C 1.77 1.02 -1.32 0.03", "C -1.78 1.01 -1.33 0.03", "C -0.01 -2.08 -1.32 0.55", "Si 1.72 -0.98 1.99 0.00", "Si -1.73 -0.99 1.99 0.00", "Si 0.00 1.96 1.96 0.01", "C 0.00 0.01 -3.69 0.03"]}, "spin_on_all_atoms_by_element": {"HSE06": {"C": 0.87, "Mg": 0.05, "P": 0.04, "Si": 0.04}, "DD-PBE0": {"C": 0.87, "Mg": 0.05, "P": 0.03, "Si": 0.05}, "r²SCAN": {"C": 0.89, "Mg": 0.05, "P": 0.03, "Si": 0.03}, "PBEsol": {"C": 0.86, "Mg": 0.04, "P": 0.02, "Si": 0.08}, "PBEsol on the mesh": {"C": 0.83, "Mg": 0.05, "P": 0.04, "Si": 0.08}}, "isotopes": {"³¹P": {"I": "1/2", "γ/2π_MHz/T": 17.251, "natural_abundance_percent": 100.0, "tests_on_radicals": {"with s-like spin": {"all_electron_a_in_HSE06_MHz": 1159, "VASP's_error_percent": {"HSE06": 2, "r²SCAN": -4, "PBEsol": 3}}, "with pure p spin": {"all_electron_a_in_HSE06_MHz": 131, "VASP's_error_percent": {"HSE06": 14, "r²SCAN": -21, "PBEsol": 31}}, "VASP's_error_in_b_in_HSE06_percent": -1}}, "²⁵Mg": {"I": "5/2", "γ/2π_MHz/T": -2.608, "Q_barn": 0.199, "natural_abundance_percent": 10.0, "tests_on_radicals": {"with s-like spin": {"all_electron_a_in_HSE06_MHz": -177, "VASP's_error_percent": {"HSE06": 0, "r²SCAN": -6, "PBEsol": 0}}, "VASP's_error_in_b_in_HSE06_percent": 1}}, "¹³C": {"I": "1/2", "γ/2π_MHz/T": 10.708, "natural_abundance_percent": 1.07, "tests_on_radicals": {"with s-like spin": {"all_electron_a_in_HSE06_MHz": 288, "VASP's_error_percent": {"HSE06": 1, "r²SCAN": 9, "PBEsol": 5}}, "with pure p spin": {"all_electron_a_in_HSE06_MHz": 83.2, "VASP's_error_percent": {"HSE06": 5, "r²SCAN": 40, "PBEsol": 19}}, "VASP's_error_in_b_in_HSE06_percent": 3}}, "²⁹Si": {"I": "1/2", "γ/2π_MHz/T": -8.465, "natural_abundance_percent": 4.6832, "tests_on_radicals": {"with s-like spin": {"all_electron_a_in_HSE06_MHz": -416, "VASP's_error_percent": {"HSE06": 1, "r²SCAN": -5, "PBEsol": 2}}, "with pure p spin": {"all_electron_a_in_HSE06_MHz": -145, "VASP's_error_percent": {"HSE06": 3, "r²SCAN": -15, "PBEsol": 8}}, "VASP's_error_in_b_in_HSE06_percent": -1}}}, "about_the_shells": "No symmetry was imposed on the runs. The approximate point group has those of the crystal's operations that keep the nearby atoms within 0.07 Å (0.2 Å in a flexible network, if its bonds match), and the main spins and their couplings within 15%, in HSE06 or on a mesh if one was run. Spins and tensors are averaged over it, since the supercell and its k-point often have less symmetry than the defect. Where they split like nuclei by more than that, the group found is too low. A shell is the nuclei of one element that lie about as far from the defect's middle and whose principal values match within about 5% of the largest, by symmetry or by chance. Its values are their mean, and its place, neighbours and axis are those of one of them. Only the defect's own atoms, those with the most spin and the most strongly coupled are given, and none that lies nearly as close to the defect's image in the next cell. The values are for one frozen structure, whose spin can be gathered on fewer atoms than ESR finds. A real centre that hops or tunnels between like distortions shows their average, and one on another of the host's sites may differ.", "approximate_point_group": "Cs", "shells": [{"nucleus": "³¹P", "count": 1, "role": "the defect's own", "caution": "Some of these results are doubtful; see the notes after them.", "place_Å": "0.00 -0.04 1.17", "from_the_nearest_atom_with_the_most_spin_Å": 3.22, "neighbours": "3 Si at 2.13 to 2.15 Å and 1 Mg at 2.34 Å", "spin_on_each_atom": {"HSE06": 0.035, "DD-PBE0": 0.031, "r²SCAN": 0.03, "PBEsol": 0.024, "PBEsol on the mesh": 0.042}, "spin_in_its_sphere_in_HSE06": {"s": 0.003, "p": 0.021, "d": 0.002}, "isotropic_a_MHz": {"HSE06": 57.8, "DD-PBE0": 38.2, "r²SCAN": 44.9, "PBEsol": 12.9, "PBEsol on the mesh": 56.0}, "axial_b_MHz": {"HSE06": 14.6, "DD-PBE0": 12.7, "r²SCAN": 12.0, "PBEsol": 9.38, "PBEsol on the mesh": 15.0}, "principal_values_in_HSE06_MHz": [87.0, 43.9, 42.6], "axis_of_b_in_HSE06": "0.00 0.40 0.91", "notes_on_the_results": {"caution": ["Between the one k-point and the mesh, PBEsol differs by over a third in this shell's largest hyperfine coupling, so every method is rough there."]}}, {"nucleus": "²⁵Mg", "count": 1, "role": "the defect's own", "place_Å": "0.00 0.04 -1.17", "from_the_nearest_atom_with_the_most_spin_Å": 2.13, "neighbours": "4 C at 2.03 to 2.53 Å and 1 P at 2.34 Å", "spin_on_each_atom": {"HSE06": 0.051, "DD-PBE0": 0.048, "r²SCAN": 0.048, "PBEsol": 0.043, "PBEsol on the mesh": 0.048}, "spin_in_its_sphere_in_HSE06": {"s": -0.001, "p": 0.016, "d": 0.007}, "isotropic_a_MHz": {"PBEsol": 1.94, "PBEsol on the mesh": -1.74}, "axial_b_MHz": {"HSE06": -3.17, "DD-PBE0": -2.98, "r²SCAN": -3.02, "PBEsol": -2.42, "PBEsol on the mesh": -2.12}, "principal_values_in_HSE06_MHz": [5.39, 5.23, -4.2], "axis_of_b_in_HSE06": "0.00 0.98 0.18", "quadrupole_coupling_eQVzz/h_MHz": {"HSE06": -16.9, "DD-PBE0": -16.0, "r²SCAN": -16.1, "PBEsol": -13.9, "PBEsol on the mesh": -13.5}, "η_in_HSE06": 0.53}, {"nucleus": "¹³C", "count": 1, "role": "the one with the most spin in HSE06", "place_Å": "-0.01 -2.08 -1.32", "neighbours": "3 Si at 1.85 to 1.88 Å and 1 Mg at 2.13 Å", "spin_on_each_atom": {"HSE06": 0.551, "DD-PBE0": 0.496, "r²SCAN": 0.505, "PBEsol": 0.369, "PBEsol on the mesh": 0.378}, "spin_in_its_sphere_in_HSE06": {"s": 0.017, "p": 0.296}, "isotropic_a_MHz": {"HSE06": 50.7, "DD-PBE0": 41.5, "r²SCAN": 81.6, "PBEsol": 28.2, "PBEsol on the mesh": 28.2}, "core's_part_of_a_in_HSE06_MHz": -60.7, "axial_b_MHz": {"HSE06": 52.3, "DD-PBE0": 47.5, "r²SCAN": 49.6, "PBEsol": 34.6, "PBEsol on the mesh": 35.5}, "principal_values_in_HSE06_MHz": [155, -1.71, -1.43], "axis_of_b_in_HSE06": "0.00 0.94 0.34"}, {"nucleus": "²⁹Si", "count": 2, "place_Å": "-1.59 -2.70 -0.59", "from_the_nearest_atom_with_the_most_spin_Å": 1.85, "neighbours": "4 C at 1.85 to 1.89 Å", "spin_on_each_atom": {"HSE06": 0.0, "DD-PBE0": 0.002, "r²SCAN": -0.002, "PBEsol": 0.006, "PBEsol on the mesh": 0.005}, "spin_in_its_sphere_in_HSE06": {"s": -0.003, "p": -0.007, "d": 0.009}, "isotropic_a_MHz": {"HSE06": 29.6, "DD-PBE0": 25.5, "r²SCAN": 26.6, "PBEsol": 16.9, "PBEsol on the mesh": 16.6}, "axial_b_MHz": {"HSE06": -0.36, "DD-PBE0": -0.36, "r²SCAN": -0.43, "PBEsol": 0.22, "PBEsol on the mesh": 0.16}, "principal_values_in_HSE06_MHz": [30.3, 29.6, 28.9]}, {"nucleus": "²⁹Si", "count": 1, "place_Å": "-0.01 -1.83 -3.18", "from_the_nearest_atom_with_the_most_spin_Å": 1.88, "neighbours": "4 C at 1.87 to 1.91 Å", "spin_on_each_atom": {"HSE06": 0.008, "DD-PBE0": 0.009, "r²SCAN": 0.005, "PBEsol": 0.011, "PBEsol on the mesh": 0.012}, "spin_in_its_sphere_in_HSE06": {"s": -0.003, "p": -0.006, "d": 0.011}, "isotropic_a_MHz": {"HSE06": 25.9, "DD-PBE0": 22.6, "r²SCAN": 24.0, "PBEsol": 14.7, "PBEsol on the mesh": 14.2}, "axial_b_MHz": {"HSE06": -0.94, "DD-PBE0": -0.76, "r²SCAN": -0.71, "PBEsol": -0.35, "PBEsol on the mesh": -0.65}, "principal_values_in_HSE06_MHz": [27.4, 26.4, 24.0], "axis_of_b_in_HSE06": "0.00 -0.27 0.96"}, {"nucleus": "¹³C", "count": 2, "place_Å": "1.54 -4.45 -1.23", "from_the_nearest_atom_with_the_most_spin_Å": 2.83, "neighbours": "4 Si at 1.88 to 1.90 Å", "spin_on_each_atom": {"HSE06": 0.059, "DD-PBE0": 0.061, "r²SCAN": 0.061, "PBEsol": 0.061, "PBEsol on the mesh": 0.055}, "spin_in_its_sphere_in_HSE06": {"s": 0.003, "p": 0.036}, "isotropic_a_MHz": {"HSE06": 12.2, "DD-PBE0": 10.2, "r²SCAN": 15.3, "PBEsol": 7.43, "PBEsol on the mesh": 8.85}, "core's_part_of_a_in_HSE06_MHz": -7.37, "axial_b_MHz": {"HSE06": 6.77, "DD-PBE0": 6.97, "r²SCAN": 7.12, "PBEsol": 6.67, "PBEsol on the mesh": 5.94}, "principal_values_in_HSE06_MHz": [25.7, 5.49, 5.3], "axis_of_b_in_HSE06": "-0.34 0.94 0.06"}, {"nucleus": "¹³C", "count": 2, "place_Å": "-1.78 1.01 -1.33", "from_the_nearest_atom_with_the_most_spin_Å": 3.56, "neighbours": "3 Si at 1.81 to 1.82 Å and 1 Mg at 2.03 Å", "spin_on_each_atom": {"HSE06": 0.029, "DD-PBE0": 0.039, "r²SCAN": 0.039, "PBEsol": 0.056, "PBEsol on the mesh": 0.052}, "spin_in_its_sphere_in_HSE06": {"s": 0.001, "p": 0.017}, "isotropic_a_MHz": {"HSE06": 2.41, "DD-PBE0": 2.66, "r²SCAN": 5.18, "PBEsol": 3.42, "PBEsol on the mesh": 2.58}, "core's_part_of_a_in_HSE06_MHz": -3.5, "axial_b_MHz": {"HSE06": 3.24, "DD-PBE0": 4.14, "r²SCAN": 4.21, "PBEsol": 5.49, "PBEsol on the mesh": 4.81}, "principal_values_in_HSE06_MHz": [8.9, -0.95, -0.72], "axis_of_b_in_HSE06": "-0.60 0.80 -0.05"}, {"nucleus": "²⁹Si", "count": 1, "place_Å": "0.00 1.96 1.96", "from_the_nearest_atom_with_the_most_spin_Å": 5.21, "neighbours": "3 C at 1.86 to 1.88 Å and 1 P at 2.15 Å", "spin_on_each_atom": {"HSE06": 0.012, "DD-PBE0": 0.012, "r²SCAN": 0.012, "PBEsol": 0.012, "PBEsol on the mesh": 0.013}, "spin_in_its_sphere_in_HSE06": {"s": 0.001, "p": 0.006, "d": 0.001}, "isotropic_a_MHz": {"HSE06": -3.87, "DD-PBE0": -3.33, "r²SCAN": -4.58, "PBEsol": -2.99, "PBEsol on the mesh": -4.67}, "axial_b_MHz": {"HSE06": -2.18, "DD-PBE0": -2.2, "r²SCAN": -2.15, "PBEsol": -2.13, "PBEsol on the mesh": -2.15}, "principal_values_in_HSE06_MHz": [-8.22, -1.77, -1.62], "axis_of_b_in_HSE06": "0.00 0.95 0.32"}], "agreement_between_methods": {"about": "Each is against HSE06. The overlap is 1 − Σ|s − s′|/Σ(|s| + |s′|) over all atoms, and is 1 where their spins are the same. The counts and the mean are over the shells above that have a principal value of 5 MHz or more in HSE06, and the mean is of the changes' sizes, in the principal value whose axis lies nearest to that of HSE06's largest.", "DD-PBE0": {"overlap_of_the_atoms'_spins": 0.94, "shells_with_the_same_sign_of_a": "8 of 8", "same_strongest_shell": true, "mean_change_in_the_largest_principal_value_percent": 15}, "r²SCAN": {"overlap_of_the_atoms'_spins": 0.94, "shells_with_the_same_sign_of_a": "8 of 8", "same_strongest_shell": true, "mean_change_in_the_largest_principal_value_percent": 17}, "PBEsol": {"overlap_of_the_atoms'_spins": 0.8, "shells_with_the_same_sign_of_a": "8 of 8", "same_strongest_shell": true, "mean_change_in_the_largest_principal_value_percent": 37}}, "host_crystal": {"space_group": "P6_3mc", "primitive_cell_Å": ["3.0779 0.0000 0.0000", "-1.5390 2.6655 0.0000", "0.0000 0.0000 10.0772"], "supercell_matrix": [[0, 4, 0], [2, -1, -1], [-5, -2, 0]], "nearest_image_Å": 12.3}, "run_times": ["a rough start in PBEsol or PBEsol+U, an HSE06 relaxation, and the couplings in HSE06 and then in the three other methods, and in PBEsol on a mesh, in VASP (160 atoms): 4,327 s on 16 vCPUs (AMD EPYC)."]}